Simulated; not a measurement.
{"formula": "MgAu8Zn2", "space_group": "C2/m", "property": "orbital make-up of the electronic states", "method": {"name": "r²SCAN, with Löwdin's projections of the states", "program": "our DFT code", "known_error": "In our tests on 61 crystals, our DFT code and VASP agreed within 0.05 eV on a centre and 1 point on a share nine times in ten, but another choice of orbitals often changes a share by 10 to 60% of itself, and typically moves a centre by 0.1 eV, or by 0.3 for an early metal's d and 0.7 for a metal's p."}, "notes": ["Our DFT code projects the states on free atoms' orbitals, made orthogonal by Löwdin's method, and our own script averages over energy, so counts and shares are approximate.", "A shell's centre is the mean energy of the middle 80% of its filled states, over all its element's atoms, and its marks are the means around their 10% and 90% points. Its count includes its share of the bonds, so a formally empty shell has one too.", "In our tests against measurement (in arXiv:1505.05245 and arXiv:2007.11150), r²SCAN put the d states of Zn and Cd 1.6 to 3.2 eV too high.", "Energies are from the Fermi level, and states are counted down to −12 eV, or −17 for Zn 3d. A shell may have gaps between its marks, so its centre is a mean and needn't be a level. Weight in a distant band can pull a mark far out, and the centre too.", "Densities of states are of both spins, and are converged to about 5%, except beside narrow peaks and in dips. Those at the Fermi level are averaged over about 0.1 eV, so beside a steep edge they take in its tail.", "These states are calculated without spin–orbit coupling, which would split Au 5d."], "caution": "Some of these results are doubtful; see the notes after them.", "structure": {"cell": {"a": 14.537, "b": 4.084, "c": 6.636, "beta": 110.02}, "sites": [["Mg", "2a", 0, 0, 0], ["Au", "4i", 0.1042, 0, 0.4577], ["Au", "4i", 0.1771, 0, 0.9222], ["Au", "4i", 0.3508, 0, 0.7899], ["Au", "4i", 0.46, 0, 0.2687], ["Zn", "4i", 0.283, 0, 0.3439]], "relaxed_in": "r²SCAN", "starting_structure": "a calculated one from the Alexandria database"}, "values": {"filled_shells": {"Au 5d": {"electrons_per_atom": 9.8, "centre_eV": -4.7, "lower_mark_eV": -6.6, "upper_mark_eV": -2.9}, "Zn 3d": {"electrons_per_atom": 10.0, "centre_eV": -7.75, "lower_mark_eV": -8.0, "upper_mark_eV": -6.5}}, "states_at_the_fermi_level_per_eV_per_atom": 0.23, "mean_states_per_eV_per_atom_in_ranges_from_the_fermi_level": {"−1.5 to 0 eV": 0.28, "−0.3 to 0 eV": 0.24, "0 to 0.3 eV": 0.23, "0 to 1.5 eV": 0.23}, "shares_at_the_fermi_level_percent": {"Au 5d": 18, "the rest": 82}, "states_at_the_fermi_level_per_eV_per_atom_of_its_element": {"Au 5d": 0.057, "Zn 3d": 0.005}}, "ground_state": {"method": "r²SCAN", "program": "our DFT code", "energy_above_hull_meV_per_atom": 3, "magnetic_order": "none"}, "notes_on_the_results": {"notes": ["Within 1.5 eV of the Fermi level the density of states, per eV and atom and averaged over about 0.1 eV, is highest (0.31) at −1.30 eV. Within 1.5 eV of the Fermi level it is lowest (0.22) at +0.10 eV.", "The rest of the states lies in shells that aren't named, such as most elements' outer s, or in no orbital, as between the atoms. At the Fermi level it is so large that the named shells are a poor description. Most metals' empty p shells aren't projected on, so their neighbours' counts and shares take in part of that weight."]}, "run_times": {"this_property": ["Our DFT code, r²SCAN single point with density of states (11 atoms, 486 k-points, 3,179-point k-mesh for the density of states): 75 s on 16 vCPUs (AMD EPYC)."]}}